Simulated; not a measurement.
{"material": "amorphous Ge₂₆Ga₈Te₆₆", "nominal_atomic_percent": {"Ga": 8.0, "Ge": 26.0, "Te": 66.0}, "how_its_cells_were_made": "A learned potential (a NEP) cooled 6 melts of about 100 atoms (starting temperature 1200 K) at 0.7 K/ps, under 0.3 GPa, and another, PET-MAD, annealed them. VASP, in r²SCAN+rVV10 without spin, then relaxed each glass's atoms and volume at 0 K. The melts were cooled under a load, which was chosen to bring six trial glasses near their measured densities. So fast a quench leaves more disorder than a real glass has, and the composition may really crystallise or unmix.", "cell": "Number 1 of 6. One cell's values scatter about the glass's.", "atoms_in_the_cell": {"Ga": 8, "Ge": 26, "Te": 66}, "structure": {"method": "A learned potential's quench, last relaxed in r²SCAN+rVV10 by our DFT code.", "cubic_cell_side_angstrom": 14.953, "positions_angstrom": {"Ga": [[5.77, 0.13, 4.74], [14.1, 13.94, 3.67], [0.4, 7.64, 3.04], [12.6, 2.23, 12.0], [4.73, 4.96, 0.48], [11.94, 6.63, 6.03], [9.4, 14.04, 6.72], [12.88, 5.44, 2.02]], "Ge": [[13.83, 10.99, 1.22], [4.84, 3.39, 8.96], [10.79, 12.75, 10.11], [13.23, 7.24, 9.43], [5.17, 1.27, 11.98], [0.84, 7.15, 6.95], [9.18, 3.61, 8.49], [12.82, 12.44, 7.02], [1.75, 12.13, 5.73], [8.62, 14.53, 13.27], [1.5, 3.43, 2.32], [5.16, 4.69, 11.16], [6.99, 6.89, 2.52], [4.74, 12.17, 12.45], [4.14, 14.59, 7.91], [7.85, 6.64, 6.41], [7.13, 9.97, 4.38], [4.24, 0.78, 0.59], [8.68, 2.36, 10.77], [7.54, 0.18, 1.73], [2.46, 6.3, 8.57], [2.61, 11.13, 9.25], [12.58, 5.92, 13.22], [8.74, 10.92, 12.28], [2.08, 6.32, 12.69], [9.56, 7.88, 10.3]], "Te": [[1.17, 11.35, 11.64], [12.77, 3.17, 3.34], [10.44, 11.64, 6.48], [4.05, 3.62, 2.66], [10.83, 12.57, 12.71], [3.33, 1.44, 9.87], [3.49, 14.41, 13.16], [6.71, 1.59, 14.64], [11.33, 8.39, 7.82], [3.56, 4.54, 7.0], [1.35, 1.22, 0.86], [3.81, 10.66, 6.27], [13.87, 5.38, 7.38], [11.26, 5.73, 10.91], [10.97, 5.69, 0.28], [0.48, 5.65, 1.17], [2.23, 7.19, 4.81], [13.26, 14.88, 6.01], [10.19, 2.07, 13.01], [14.18, 3.87, 13.29], [10.27, 0.78, 4.92], [3.12, 10.28, 13.25], [0.16, 9.35, 8.14], [5.89, 5.94, 4.76], [8.83, 8.46, 12.97], [4.56, 7.25, 11.74], [4.63, 9.92, 3.54], [12.09, 9.54, 14.84], [7.22, 0.07, 10.76], [14.35, 0.84, 9.26], [1.1, 9.83, 1.81], [0.26, 3.23, 4.6], [13.88, 8.21, 13.17], [12.57, 2.98, 9.51], [14.53, 13.12, 14.79], [9.74, 13.92, 1.08], [4.04, 8.28, 9.22], [7.71, 5.97, 8.99], [1.73, 13.54, 3.58], [3.59, 7.35, 0.61], [8.17, 12.3, 3.83], [10.41, 0.07, 8.92], [14.37, 10.63, 5.69], [13.54, 0.38, 1.41], [8.81, 11.13, 9.64], [7.47, 9.21, 6.83], [5.11, 12.09, 9.94], [9.83, 5.32, 5.24], [3.49, 3.97, 13.22], [3.71, 1.25, 5.76], [7.79, 1.73, 3.89], [7.33, 5.02, 0.8], [1.14, 5.12, 10.44], [13.87, 14.9, 11.85], [7.46, 4.27, 12.21], [13.23, 11.94, 9.53], [12.78, 7.6, 3.62], [5.31, 13.82, 2.31], [9.01, 8.49, 3.13], [12.5, 11.89, 3.28], [1.57, 13.49, 7.99], [9.21, 10.93, 1.43], [6.91, 12.09, 13.86], [6.88, 13.3, 6.38], [6.92, 2.42, 7.65], [5.92, 8.79, 0.98]]}}, "density": {"method": "The volume that VASP's r²SCAN+rVV10 gave after the learned potential's quench.", "known_error": "It was about 4% under the measured density in 32 chalcogenide glasses and films.", "g_per_cm3": 5.4}, "thermal_conductivity": {"method": "Calculated by the harmonic theory of Allen and Feldman, in r²SCAN+rVV10 without spin, by our plane-wave PAW DFT code. That relaxed the cell's atoms again at its volume, to 0.003 eV/Å, and found its force constants by perturbation theory, at 420 eV and Γ. They were interpolated to 4×4×4 wavevectors. The long-ranged forces of the Born charges are left out in this cell, where the filled and empty levels at that k-point, which may be a defect's, lie within 0.5 eV, and the levels there are smeared by 0.05 eV. A mode's diffusivity sums its couplings to the others by the heat flux, and we gave that sum's delta function a Gaussian's standard deviation of 0.3 meV, which is four spacings of the lower half of the modes. The modes have Bose–Einstein statistics, and the structure is frozen at every temperature. Anharmonicity, the long free paths of sound waves, any electrons' heat and a film's interfaces are left out.", "known_error": "It usually reads low, and it failed its check on changes. For about 35 chalcogenide glasses and films at room temperature, it gave a median of about 0.75 of the measured value, and 0.6 to 1.15 for eight in ten. Most bulk selenides read about 0.7, as did Ge₂Sb₂Te₅, the best-measured film, while one laboratory's films and two Te-rich glasses mostly read high. It followed the changes among bulk Ge–Ga–Se glasses, but among like tellurides it did worse than assuming none. Other temperatures are unchecked, and many such glasses soften or crystallise below 600 K.", "at_300_k_w_per_m_k": 0.134, "along_x_y_and_z_at_300_k_w_per_m_k": [0.123, 0.135, 0.144], "by_temperature_w_per_m_k": {"100 K": 0.126, "150 K": 0.13, "200 K": 0.132, "250 K": 0.133, "300 K": 0.134, "400 K": 0.134, "500 K": 0.135, "600 K": 0.135}}, "run_times": ["r²SCAN+rVV10 relaxation, perturbation theory and Allen–Feldman sums in our DFT code (100 atoms): 4,432 s on 16 vCPUs (AMD EPYC)."]}